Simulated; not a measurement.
{"formula": "Fe2(C2O4)(HPO4)2·4H2O", "space_group": "P2_1/c", "property": "orbital make-up of the electronic states", "method": {"name": "r²SCAN+U+rVV10 (U = 2.5 eV on Fe), with Löwdin's projections of the states", "program": "our DFT code", "known_error": "In our tests on eleven compounds of Cr to Ni, VASP's U, which acts on other orbitals than our DFT code's, gave the d states 1 to 9 points more of the valence edge, in one made the lowest empty state another band's, and moved the d states' centre up by up to 0.4 eV and the anion's p down by up to 0.6 in the five where those were compared, while another choice of orbitals often changes a share by 10 to 60% of itself."}, "notes": ["Our DFT code projects the states on free atoms' orbitals, made orthogonal by Löwdin's method, and our own script averages over energy, so counts and shares are approximate.", "A shell's centre is the mean energy of the middle 80% of its filled states, over all its element's atoms, and its marks are the means around their 10% and 90% points. Its count includes its share of the bonds, so a formally empty shell has one too.", "Energies are from the valence-band top, and states are counted down to −12 eV. A shell may have gaps between its marks, so its centre is a mean and needn't be a level. Weight in a distant band can pull a mark far out, and the centre too.", "The U lowers the filled states of the shell that it acts on and raises the empty ones, so these figures depend on its size.", "The shares of the highest filled and the lowest empty state are means over any states that are degenerate with them. Those within 0.3 eV can differ, since a flatter band nearby can outweigh that state.", "The rest of the states lies in shells that aren't named, such as most elements' outer s, or in no orbital, as between the atoms. Most metals' empty p shells aren't projected on, so their neighbours' counts and shares take in part of that weight.", "The remaining notes are on the crystal's structure and ground state.", "In our tests on oxides, the gap in r²SCAN with a U missed measured ones by 0.5 eV on average, and was about as often too wide as too narrow.", "r²SCAN+U+rVV10 can choose the wrong magnetic order, or give one to a crystal that really has none."], "caution": "Some of these results are doubtful; see the notes after them.", "structure": {"cell": {"a": 8.035, "b": 6.553, "c": 12.183, "beta": 110.7}, "sites": [["Fe", "4e", 0.1768, 0.1847, 0.4046], ["H", "4e", 0.1019, 0.5703, 0.3491], ["H", "4e", 0.1711, 0.5436, 0.4901], ["H", "4e", 0.2537, 0.4962, 0.6793], ["H", "4e", 0.3489, 0.6962, 0.1819], ["H", "4e", 0.4227, 0.52, 0.6502], ["C", "4e", 0.4571, 0.6024, 0.9741], ["P", "4e", 0.1909, 0.0739, 0.674], ["O", "4e", 0.0552, 0.5748, 0.1918], ["O", "4e", 0.1041, 0.0196, 0.9135], ["O", "4e", 0.1326, 0.1538, 0.5498], ["O", "4e", 0.2284, 0.2473, 0.2601], ["O", "4e", 0.2935, 0.599, 0.9146], ["O", "4e", 0.3059, 0.9188, 0.1338], ["O", "4e", 0.3715, 0.5478, 0.2054], ["O", "4e", 0.4434, 0.2447, 0.0042]], "relaxed_in": "r²SCAN+U+rVV10 (U = 2.5 eV on Fe)", "starting_structure": "a measured one from the Crystallography Open Database"}, "values": {"filled_shells": {"Fe 3d": {"electrons_per_atom": 5.6, "centre_eV": -5.57, "lower_mark_eV": -7.6, "upper_mark_eV": -1.7}, "H 1s": {"electrons_per_atom": 0.4, "centre_eV": -7.03, "lower_mark_eV": -8.3, "upper_mark_eV": -4.2}, "C 2p": {"electrons_per_atom": 1.8, "centre_eV": -6.34, "lower_mark_eV": -10.5, "upper_mark_eV": -2.5}, "P 3p": {"electrons_per_atom": 1.1, "centre_eV": -5.21, "lower_mark_eV": -7.5, "upper_mark_eV": -2.5}, "O 2p": {"electrons_per_atom": 5.0, "centre_eV": -3.35, "lower_mark_eV": -7.4, "upper_mark_eV": -0.7}}, "shares_within_0.3_eV_of_the_valence_band_top_percent": {"O 2p": 82, "Fe 3d": 9, "C 2p": 3, "the rest": 5}, "shares_within_0.3_eV_of_the_conduction_band_bottom_percent": {"Fe 3d": 89, "O 2p": 8, "C 2p": 1, "the rest": 1}, "shares_of_the_highest_filled_state_percent": {"O 2p": 83, "Fe 3d": 9, "C 2p": 3, "the rest": 5}, "shares_of_the_lowest_empty_state_percent": {"Fe 3d": 91, "O 2p": 6, "C 2p": 1, "the rest": 1}}, "ground_state": {"method": "r²SCAN+U+rVV10", "program": "our DFT code", "energy_above_hull_meV_per_atom": 23, "magnetic_order": "antiferromagnetic"}, "notes_on_the_results": {"notes": ["What a shell has below the lowest energy that is counted, as in the 2s bands of N, O and F, is left out, so its count can be short. That limit may run through a band here, so the marks and centres of C 2p may depend on it."]}, "run_times": {"this_property": ["Our DFT code, r²SCAN+U+rVV10 single point with density of states (64 atoms, 48 k-points, 360-point k-mesh for the density of states, spin-polarised): 9.7 min on 16 vCPUs (AMD EPYC)."]}}